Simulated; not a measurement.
{"formula": "Ca3Mg11", "space_group": "Immm", "property": "optical response and colour of a metal", "method": {"name": "r²SCAN", "program": "dft", "known_error": "In our tests on 21 metals, its reflectance near 633 nm missed the measured one by 4 percentage points in the median, but by 19 to 28 in copper, TiN and AuAl₂, and in an earlier test by 38 in VN."}, "notes": ["The spectrum is that of independent particles, without local fields or spin–orbit coupling. The free electrons' damping isn't calculated, but taken as 0.1 eV. The transitions between bands are smeared by 0.1 eV, and their lifetimes, which would smooth peaks and dips, are left out.", "A reflectance is a flat surface's at normal incidence, and the colour is that of its mirror reflection in daylight. They and ε are means over polarisations. The film is free-standing and has that mean ε, and the sunlight is AM1.5G. The sphere is far smaller than the wavelength, and a value for a range is a mean over photon energy.", "The lowest plasmon is taken as the first energy at which ε₁ rises through zero with an ε₂ under 2, or under 5 if that zero is sharp. The strongest peak of energy loss can lie far higher. Over 8 eV ε₁ often grazes zero, so the plasmon can be many eV wide, and another zero could have counted. Its energy hasn't been tested against measurement."], "structure": {"cell": {"a": 5.071, "b": 10.306, "c": 14.631}, "sites": [["Ca", "2a", 0, 0, 0], ["Ca", "4i", 0, 0, 0.2945], ["Mg", "2d", 0.5, 0, 0.5], ["Mg", "4h", 0, 0.1785, 0.5], ["Mg", "8l", 0, 0.2838, 0.1293], ["Mg", "8l", 0, 0.3552, 0.3324]], "relaxed_in": "r²SCAN", "starting_structure": "a calculated one from the Alexandria database"}, "values": {"unscreened_plasma_energy_of_free_electrons_eV": 4.4, "least_unscreened_plasma_energy_over_polarisations_eV": 4.17, "polarisation_of_plasmon_and_onset": "along a", "lowest_plasmon_eV": 10.0, "interband_onset_eV": null, "reflectance_percent": {"450 nm": 77, "550 nm": 79, "633 nm": 80, "650 nm": 80}, "permittivity_at_633_nm": {"ε1": -17, "ε2": 11}, "interband_ε2": {"0.5 eV": 119, "0.75 eV": 75, "1 eV": 42, "1.25 eV": 25, "1.5 eV": 17, "2 eV": 10, "3 eV": 4.0, "5 eV": 1.6}, "plasmonic_quality_−ε1/ε2_at_633_nm": 1.6, "colour_CIELAB": {"L*": 91, "a*": 0, "b*": 1, "C*": 1}, "sunlight_absorbed_by_an_opaque_piece_percent": 20, "daylight_through_a_10_nm_film_percent": 34, "width_of_hyperbolic_range_eV": 0.0, "absorption_of_a_small_sphere_in_water_um2_per_um3": {"400 to 700 nm": 18, "700 to 1350 nm": 2.8}, "mean_interband_ε2_from_800_to_2500_nm": 50}, "ground_state": {"method": "r²SCAN", "program": "dft", "energy_above_hull_meV_per_atom": 81, "magnetic_order": "none"}, "notes_on_the_results": {"notes": ["The free electrons' plasma energy is 4.40 eV (4.8 along a, 4.2 along b and 4.2 along c). The plasmon is given for light polarised along a, where the crystal conducts best. With the transitions between bands, the lowest plasmon lies at 10.00 eV, where that polarisation's ε₁ rises through zero and ε₂, with the free electrons' part, is 0.08.", "For light polarised along a, the ε₂ of the transitions between bands is already over 1 at 0.3 eV, the lowest energy that is looked at, so no onset is given. A clear window, in which it stays under 1 just above the plasmon, is looked for only where the plasmon lies under 5 eV.", "At 633 nm, depending on the polarisation, it reflects 78% along a, 81% along b and 80% along c, a contrast of 3 points.", "The absorption of a small sphere of it in water has no strong, clear peak between 0.5 and 5 eV, but rises to 307 μm² per μm³ by 5 eV. The sphere's plasmon needs ε₁ near −3.5 and a small ε₂."]}, "run_times": {"this_property": ["r²SCAN single point with independent-particle optics (14 atoms, 144 k-points, 193 bands, k·p interpolation between the k-points): 2.8 min on 4 vCPUs (Intel Xeon)."]}}